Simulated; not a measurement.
{"material": "Pt(111) on LiYF₄(101) (scheelite structure)", "family": "metal films on oxides and halides", "design": {"metal": "Pt(111)", "substrate": "LiYF4(101)"}, "interface": "Pt(111) on LiYF₄(101) (scheelite structure)", "metal_structure": "fcc", "model": "A clean film on a clean face, at 0 K. It is strained to a common cell with at least six of its atoms to a layer, and never to a smaller one or a multiple of that, even where the two lattices match, so it usually meets the face at many different sites. The work of adhesion is the work to part them, or twice the metal's surface energy if that is less. The contact angle follows from it by the Young–Dupré equation.", "method": "r²SCAN+rVV10 with PAW at 450 eV, in the DFT code. The learned potential PET-MAD searched for the face's reconstruction and the film's placing, and DFT relaxed the lowest that it found, with the ceramic's lower half held and the film's outer layers rigid. There is no dipole correction. Each material's crystal and surface energy, and an insulator's band edges, were calculated once beforehand, and aren't among this design's timed runs.", "check_against_measurements": {"summary": "The work of adhesion was compared with published wetting, mostly read at second hand (Harding 1970, Ogino 1973, Li 1992, Gladkikh 2015, and others). Nearly all is of liquid drops, whose works were divided by 0.78, the median ratio of the liquids' measured tensions to the calculated surface energies. On 46 pairs, changes were 0.73 J/m² off, against 0.84 for predicting none, but changes of substrate alone were no better than predicting none, and Fe, Co and Ni on silica came out about 1 J/m² too low. So the least change is supported only for a change of metal. A single contact angle, fitted to all pairs, does better, at 0.60. Pairs that reacted in the laboratory were left out, though some are allowed here, such as Ti on MgO. The angle was not scored, and the height and the barrier are unchecked. Three pairs that were found later, on Y₂O₃ and BaTiO₃, were missed by 0.4 to 0.6 J/m², and leave those figures nearly as they are. Only 16 of the listed crystals were compared, so the rest are unchecked, as are films of Sb, Bi and compounds.", "properties": {"work of adhesion": {"bar": "missed, with an error in a change of 0.73 J/m² where at most 0.45 was allowed, and 73% of signs right where 80% were needed", "least_change_taken_as_resolved": "0.8 J/m²"}}, "failed": {"a work of adhesion's change between two substrates": "an error in a change of 0.68 J/m², against a bar of 0.45 and 0.60 for predicting no change"}}, "work_of_adhesion_J_per_m2": 0.48, "work_to_part_J_per_m2": 0.48, "work_to_part_before_sides_relax_J_per_m2": 0.55, "work_to_part_by_PET_MAD_J_per_m2": 0.25, "given_back_as_sides_relax_J_per_m2": {"film": 0.01, "ceramic": 0.06}, "contact_angle_degrees": 140, "metal_surface_energy_J_per_m2": 2.1, "ceramic_surface_energy_mean_of_both_faces_J_per_m2": 0.81, "first_layer_above_highest_ceramic_atom_angstrom": 2.28, "first_layer_to_nearest_ceramic_atom": {"Pt–F": {"least_angstrom": 2.28, "mean_angstrom": 3.11, "film_atoms": 14, "film_atoms_near_the_least": 3, "near_means_within_angstrom": 0.35}, "Pt–Li": {"least_angstrom": 2.83, "mean_angstrom": 3.4, "film_atoms": 14, "film_atoms_near_the_least": 6, "near_means_within_angstrom": 0.35}, "Pt–Y": {"least_angstrom": 3.71, "mean_angstrom": 4.33, "film_atoms": 14, "film_atoms_near_the_least": 4, "near_means_within_angstrom": 0.35}}, "in_the_top_angstrom_of_a_cell_of_the_bare_face": "2 F and 1 Li", "area_angstrom2": 91.4, "film_principal_strains": [0.011, -0.0329], "angle_as_laid_between_film_shortest_in_plane_bond_and_face_shortest_repeat_degrees": 8.8, "k_mesh": [3, 3, 1], "electron_barrier_with_HSE06_edges_eV": 5.24, "ceramic_HSE06_gap_on_its_mesh_eV": 10.41, "barrier_range_over_the_middle_atoms_eV": 0.41, "barrier_definition": "The bulk's HSE06 conduction edge, lined up on the electrostatic potential at the slab's middle atoms, less the slab's r²SCAN+rVV10 Fermi level. The range is the span of those atoms' line-ups. That span is between single sites of a thin, relaxed slab, and isn't the mean's error. In 173 test designs the innermost atoms alone moved the mean by at most about 0.25 eV.", "bulk_HSE06_and_r2SCAN_edges_seconds_on_16_CPUs": 134, "crystals": ["LiYF₄ is indexed in I41/a, with a = 5.135 Å, c = 10.692 Å, as DFT relaxed it. It started from the Crystallography Open Database's entry 2001129, which PET-MAD relaxed first."], "structure_relaxed_by_PET_MAD": {"cell_angstrom": [[2.383, -9.424, 0.0], [8.502, 4.712, 0.0], [0.0, 0.0, 28.938]], "elements": ["F", "F", "F", "Li", "Li", "Li", "F", "F", "F", "F", "F", "F", "F", "F", "F", "Y", "Y", "Y", "Y", "Y", "Y", "F", "F", "F", "F", "F", "F", "F", "F", "F", "Li", "Li", "Li", "F", "F", "F", "F", "F", "F", "Li", "Li", "Li", "F", "F", "F", "F", "F", "F", "F", "F", "F", "Y", "Y", "Y", "Y", "Y", "Y", "F", "F", "F", "F", "F", "F", "F", "F", "F", "Li", "Li", "Li", "F", "F", "F", "Pt", "Pt", "Pt", "Pt", "Pt", "Pt", "Pt", "Pt", "Pt", "Pt", "Pt", "Pt", "Pt", "Pt", "Pt", "Pt", "Pt", "Pt", "Pt", "Pt", "Pt", "Pt", "Pt", "Pt", "Pt", "Pt", "Pt", "Pt", "Pt", "Pt", "Pt", "Pt", "Pt", "Pt", "Pt", "Pt", "Pt", "Pt", "Pt", "Pt", "Pt", "Pt", "Pt", "Pt", "Pt", "Pt", "Pt", "Pt", "Pt", "Pt", "Pt", "Pt", "Pt", "Pt", "Pt", "Pt"], "positions_angstrom": [[5.52, -1.295, 5.5], [7.56, 3.417, 5.5], [3.481, -6.007, 5.5], [0.562, -0.539, 6.134], [4.984, -5.251, 6.134], [7.024, -0.539, 6.134], [1.523, -4.391, 6.428], [3.562, 0.321, 6.428], [7.985, -4.391, 6.428], [1.841, -1.735, 6.702], [6.264, -6.447, 6.702], [8.303, -1.735, 6.702], [7.397, 1.091, 6.956], [3.317, -8.333, 6.956], [5.357, -3.621, 6.956], [4.087, -1.708, 7.017], [6.127, 3.004, 7.017], [2.048, -6.42, 7.017], [0.843, -3.192, 8.127], [2.883, 1.52, 8.127], [7.305, -3.192, 8.127], [8.046, 3.411, 8.118], [3.966, -6.012, 8.118], [6.006, -1.301, 8.118], [3.114, -3.22, 8.408], [5.154, 1.492, 8.408], [9.576, -3.22, 8.408], [3.419, -0.545, 8.845], [7.841, -5.257, 8.845], [1.379, -5.257, 8.845], [4.08, -4.564, 9.305], [6.119, 0.148, 9.305], [10.542, -4.564, 9.305], [7.74, 1.01, 9.685], [3.661, -8.414, 9.685], [5.701, -3.702, 9.685], [1.27, -2.167, 10.113], [5.702, -6.844, 10.11], [7.746, -2.149, 10.106], [2.9, -1.321, 10.467], [7.36, -6.054, 10.472], [9.398, -1.348, 10.451], [5.677, -0.589, 11.006], [7.655, 4.077, 10.961], [3.568, -5.339, 10.924], [3.889, -2.634, 11.363], [5.88, 2.058, 11.477], [10.327, -2.667, 11.387], [9.499, 0.138, 11.607], [3.113, 0.201, 11.552], [7.507, -4.533, 11.593], [8.162, 1.987, 11.67], [4.122, -7.414, 11.663], [6.165, -2.688, 11.661], [2.915, -4.157, 12.71], [4.904, 0.504, 12.845], [9.373, -4.172, 12.767], [1.597, -2.309, 12.832], [6.005, -7.054, 12.966], [8.078, -2.309, 12.923], [7.17, 0.567, 13.141], [3.098, -8.839, 13.074], [5.151, -4.159, 13.05], [5.462, -1.52, 13.427], [7.601, 3.25, 13.434], [3.456, -6.177, 13.381], [1.525, -0.829, 13.925], [6.141, -5.47, 13.89], [8.316, -0.713, 13.827], [1.437, -4.644, 14.215], [3.216, -0.13, 14.17], [7.802, -4.742, 14.215], [8.203, 0.084, 16.516], [9.52, -2.27, 16.445], [8.433, 4.805, 16.419], [5.486, 0.102, 16.439], [6.736, -2.256, 16.45], [8.044, -4.621, 16.456], [6.959, 2.44, 16.443], [3.984, -2.274, 16.471], [5.25, -4.622, 16.464], [4.182, 2.453, 16.444], [9.702, 2.448, 16.472], [10.971, 0.067, 16.481], [3.782, -6.976, 16.43], [2.755, 0.131, 16.444], [7.852, 1.437, 18.856], [9.146, -0.938, 18.858], [10.442, -3.29, 18.825], [5.092, 1.424, 18.832], [6.382, -0.937, 18.845], [7.672, -3.299, 18.813], [6.56, 3.791, 18.814], [3.608, -0.93, 18.842], [4.9, -3.281, 18.846], [6.172, -5.651, 18.846], [9.334, 3.778, 18.836], [2.132, -3.285, 18.844], [3.415, -5.638, 18.819], [2.319, 1.406, 18.798], [7.516, 2.771, 21.171], [8.804, 0.415, 21.171], [10.092, -1.941, 21.171], [4.746, 2.771, 21.171], [6.035, 0.415, 21.171], [7.323, -1.941, 21.171], [8.611, -4.297, 21.171], [3.265, 0.415, 21.171], [4.553, -1.941, 21.171], [5.841, -4.297, 21.171], [0.496, 0.415, 21.171], [1.784, -1.941, 21.171], [3.072, -4.297, 21.171], [4.36, -6.653, 21.171], [7.387, -0.37, 23.438], [8.675, -2.726, 23.438], [7.581, 4.342, 23.438], [4.618, -0.37, 23.438], [5.906, -2.726, 23.438], [7.194, -5.082, 23.438], [6.099, 1.986, 23.438], [3.136, -2.726, 23.438], [4.424, -5.082, 23.438], [3.33, 1.986, 23.438], [8.869, 1.986, 23.438], [10.157, -0.37, 23.438], [2.943, -7.438, 23.438], [1.848, -0.37, 23.438]]}, "structure_relaxed_by_DFT": {"cell_angstrom": [[2.383, -9.424, 0.0], [8.502, 4.712, 0.0], [0.0, 0.0, 28.938]], "elements": ["F", "F", "F", "Li", "Li", "Li", "F", "F", "F", "F", "F", "F", "F", "F", "F", "Y", "Y", "Y", "Y", "Y", "Y", "F", "F", "F", "F", "F", "F", "F", "F", "F", "Li", "Li", "Li", "F", "F", "F", "F", "F", "F", "Li", "Li", "Li", "F", "F", "F", "F", "F", "F", "F", "F", "F", "Y", "Y", "Y", "Y", "Y", "Y", "F", "F", "F", "F", "F", "F", "F", "F", "F", "Li", "Li", "Li", "F", "F", "F", "Pt", "Pt", "Pt", "Pt", "Pt", "Pt", "Pt", "Pt", "Pt", "Pt", "Pt", "Pt", "Pt", "Pt", "Pt", "Pt", "Pt", "Pt", "Pt", "Pt", "Pt", "Pt", "Pt", "Pt", "Pt", "Pt", "Pt", "Pt", "Pt", "Pt", "Pt", "Pt", "Pt", "Pt", "Pt", "Pt", "Pt", "Pt", "Pt", "Pt", "Pt", "Pt", "Pt", "Pt", "Pt", "Pt", "Pt", "Pt", "Pt", "Pt", "Pt", "Pt", "Pt", "Pt", "Pt", "Pt"], "positions_angstrom": [[5.52, -1.295, 5.5], [7.56, 3.417, 5.5], [3.481, -6.007, 5.5], [0.562, -0.539, 6.134], [4.984, -5.251, 6.134], [7.024, -0.539, 6.134], [1.523, -4.391, 6.428], [3.562, 0.321, 6.428], [7.985, -4.391, 6.428], [1.841, -1.735, 6.702], [6.264, -6.447, 6.702], [8.303, -1.735, 6.702], [7.397, 1.091, 6.956], [3.317, -8.333, 6.956], [5.357, -3.621, 6.956], [4.087, -1.708, 7.017], [6.127, 3.004, 7.017], [2.048, -6.42, 7.017], [0.843, -3.192, 8.127], [2.883, 1.52, 8.127], [7.305, -3.192, 8.127], [8.046, 3.411, 8.118], [3.966, -6.012, 8.118], [6.006, -1.301, 8.118], [3.114, -3.22, 8.408], [5.154, 1.492, 8.408], [9.576, -3.22, 8.408], [3.419, -0.545, 8.845], [7.841, -5.257, 8.845], [1.379, -5.257, 8.845], [4.08, -4.564, 9.305], [6.119, 0.148, 9.305], [10.542, -4.564, 9.305], [7.74, 1.01, 9.685], [3.661, -8.414, 9.685], [5.701, -3.702, 9.685], [1.268, -2.157, 10.107], [5.699, -6.846, 10.097], [7.741, -2.144, 10.098], [2.911, -1.333, 10.458], [7.357, -6.068, 10.467], [9.394, -1.35, 10.449], [5.652, -0.608, 10.975], [7.647, 4.066, 10.936], [3.572, -5.35, 10.919], [3.873, -2.65, 11.366], [5.89, 2.04, 11.446], [10.325, -2.664, 11.39], [9.52, 0.148, 11.572], [3.11, 0.193, 11.531], [7.501, -4.539, 11.563], [8.175, 1.984, 11.663], [4.126, -7.422, 11.656], [6.156, -2.693, 11.65], [2.916, -4.181, 12.714], [4.905, 0.505, 12.814], [9.357, -4.187, 12.736], [1.595, -2.328, 12.852], [6.03, -7.031, 12.895], [8.063, -2.316, 12.88], [7.18, 0.528, 13.08], [3.088, -8.878, 13.019], [5.162, -4.177, 13.015], [5.438, -1.521, 13.392], [7.563, 3.232, 13.394], [3.49, -6.197, 13.369], [1.569, -0.812, 13.899], [6.14, -5.475, 13.88], [8.286, -0.748, 13.818], [1.424, -4.722, 14.164], [3.206, -0.036, 14.134], [7.799, -4.721, 14.189], [8.169, 0.082, 16.522], [9.486, -2.274, 16.472], [8.405, 4.8, 16.448], [5.444, 0.096, 16.457], [6.695, -2.264, 16.462], [8.013, -4.622, 16.458], [6.928, 2.439, 16.456], [3.944, -2.284, 16.475], [5.216, -4.634, 16.475], [4.143, 2.446, 16.462], [9.67, 2.443, 16.479], [10.94, 0.071, 16.479], [3.75, -6.982, 16.442], [2.717, 0.116, 16.462], [7.846, 1.433, 18.843], [9.133, -0.94, 18.839], [10.433, -3.288, 18.82], [5.086, 1.427, 18.824], [6.365, -0.937, 18.833], [7.658, -3.298, 18.809], [6.557, 3.79, 18.808], [3.596, -0.93, 18.822], [4.89, -3.286, 18.831], [6.166, -5.65, 18.822], [9.328, 3.781, 18.822], [2.122, -3.29, 18.827], [3.404, -5.644, 18.819], [2.31, 1.417, 18.812], [7.528, 2.776, 21.137], [8.816, 0.42, 21.137], [10.104, -1.936, 21.137], [4.758, 2.776, 21.137], [6.046, 0.42, 21.137], [7.334, -1.936, 21.137], [8.623, -4.292, 21.137], [3.277, 0.42, 21.137], [4.565, -1.936, 21.137], [5.853, -4.292, 21.137], [0.507, 0.42, 21.137], [1.795, -1.936, 21.137], [3.083, -4.292, 21.137], [4.372, -6.648, 21.137], [7.399, -0.366, 23.403], [8.687, -2.722, 23.403], [7.592, 4.346, 23.403], [4.629, -0.366, 23.403], [5.918, -2.722, 23.403], [7.206, -5.078, 23.403], [6.111, 1.99, 23.403], [3.148, -2.722, 23.403], [4.436, -5.078, 23.403], [3.341, 1.99, 23.403], [8.88, 1.99, 23.403], [10.168, -0.366, 23.403], [2.954, -7.434, 23.403], [1.86, -0.366, 23.403]]}, "run_times": ["search of a film's placings with PET-MAD (128 atoms): 117 s on 16 vCPUs (AMD EPYC).", "r²SCAN+rVV10 relaxation of a slab, 5 runs (56 to 128 atoms): 83 to 187 s each on 16 vCPUs (AMD EPYC, Intel Xeon).", "r²SCAN+rVV10 levels of a slab (128 atoms): 73 s on 16 vCPUs (AMD EPYC)."]}